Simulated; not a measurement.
{"formula": "La3YO6", "space_group": "Ia-3", "property": "core-level binding energy in X-ray photoemission", "of": {"line": "Y 3d5/2"}, "method": {"name": "HSE06 without the valence electrons' spin–orbit coupling, with a core electron taken out of one atom in a supercell of 40 atoms, and the valence electrons relaxed (ΔSCF)", "program": "dft", "known_error": "In our tests without moments, this calculation in HSE06 put 15 measured lines of elements past Ti too low by 0.4 to 2.8 eV, so only differences between one element's crystals should be set against measurements."}, "notes": ["The hole leaves the supercell charged. The DFT code adds 0.59 eV for its periodic images, with the electrons' permittivity of 4.0 that it gives in r²SCAN.", "Counted from the valence band's top, an energy tells as much of that top as of the atom's charge, and a spectrum that is counted from the Fermi level would lie higher.", "The energies are the calculation's own, with no measured line to set their scale. In the supercell, the DFT code's search for a lower state of the electrons was off. Satellites, vibrations and surfaces are left out.", "The remaining notes are on the crystal's structure and ground state.", "The gap in r²SCAN is typically 20 to 30% too narrow, by our tests."], "values": {"binding_energy_from_the_valence_band_top_eV": 153.41, "counted_from": "the valence band's top"}, "structure": {"cell": {"a": 11.192}, "sites": [["La", "24d", 0.2815, 0, 0.25], ["Y", "8a", 0, 0, 0], ["O", "48e", 0.0954, 0.1343, 0.6266]], "relaxed_in": "r²SCAN", "starting_structure": "an ordered model of a disordered alloy, made by putting other elements into a structure from the Materials Project or the Crystallography Open Database and relaxing it with the learned potential PET-OMat"}, "ground_state": {"method": "r²SCAN", "program": "dft", "energy_above_hull_meV_per_atom": 23, "magnetic_order": "none"}, "notes_on_the_results": {"notes": ["The same calculation in plain r²SCAN gives 155.40 eV. Part of that difference is the core's own, and alike in all of the element's crystals.", "The remaining notes are on the crystal's structure and ground state.", "Another structure of this formula, one built by analogy in space group R-3, lies 20 meV per atom below the crystal."]}, "run_times": {"this_property": ["HSE06 single point (40 atoms, 2×2×2 k-mesh): 27 s on 16 vCPUs (AMD EPYC).", "r²SCAN DFPT permittivity and Born charges with their ground state (40 atoms, 3×3×3 k-mesh, further k-points of its own for the field's response): 48 s on 16 vCPUs (AMD EPYC).", "pydefect, image-charge correction: 2 s on 4 vCPUs (Intel Xeon).", "HSE06 ΔSCF core-level binding energy from a ground state and a spin-polarised core-hole run (40 atoms, 2×2×2 k-mesh): 8.0 min on 16 vCPUs (AMD EPYC).", "r²SCAN single point (40 atoms, 2×2×2 k-mesh): 13 s on 4 vCPUs (AMD EPYC).", "r²SCAN ΔSCF core-level binding energy from a ground state and a spin-polarised core-hole run (40 atoms, 2×2×2 k-mesh): 22 s on 16 vCPUs (AMD EPYC).", "Together these used 2.6 vCPU-hours."]}}